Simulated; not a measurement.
{"formula": "Ag3BiSb2S6", "space_group": "P-1", "property": "Bader charges", "method": {"name": "r²SCAN, with Bader's analysis of the density", "program": "our DFT code", "known_error": "In our tests on over 100 crystals, our DFT code's and VASP's mean charges of an element differed by 0.01 e in the median, and by about 0.3 e at most, in perchlorates, where our DFT code's match a calculation with all the electrons."}, "notes": ["Sites are numbered by element in the order of the structure's list, and are given only where an element's atoms differ by 0.05 e or more.", "A Bader charge is not an oxidation state: in a salt it's usually smaller, and in an alloy it also counts how the atoms share the space.", "Our own script averages the atoms' charges, and gives any maximum of the density on a bond between two like atoms of a non-metal or metalloid to those atoms.", "The values leave out spin–orbit coupling.", "The remaining notes are on the crystal's structure and ground state.", "r²SCAN puts Cu's and Ag's filled d levels too high, so such a compound's gap is typically 0.6 to 1.1 eV too narrow, and can close.", "With spin–orbit coupling a gap in r²SCAN is usually too narrow, so it needn't be nearer the real one than the gap without."], "caution": "The crystal's structure or ground state is in some doubt; see the notes after the results.", "values": {"mean_charges_e": {"Ag": 0.46, "Bi": 1.34, "Sb": 1.22, "S": -0.86}, "charges_of_unlike_sites_e": {"S1": -0.83, "S2": -0.84, "S3": -0.87, "S4": -0.87, "S5": -0.87, "S6": -0.89}, "mean_basin_volumes_Å3": {"Ag": 20.9, "Bi": 22.6, "Sb": 22.5, "S": 24.9}}, "structure": {"cell": {"a": 7.84, "b": 8.352, "c": 8.956, "alpha": 100.04, "beta": 104.15, "gamma": 90.11}, "sites": [["Ag", "2i", 0.0068, 0.243, 0.4992], ["Ag", "2i", 0.0989, 0.9199, 0.1414], ["Ag", "2i", 0.2901, 0.582, 0.8476], ["Bi", "2i", 0.4953, 0.7475, 0.4949], ["Sb", "2i", 0.172, 0.4187, 0.1722], ["Sb", "2i", 0.3615, 0.0849, 0.8332], ["S", "2i", 0.0229, 0.8008, 0.7991], ["S", "2i", 0.1446, 0.2966, 0.7965], ["S", "2i", 0.2401, 0.5213, 0.462], ["S", "2i", 0.2703, 0.9798, 0.5409], ["S", "2i", 0.3727, 0.7548, 0.1693], ["S", "2i", 0.4434, 0.2666, 0.1851]], "relaxed_in": "r²SCAN", "starting_structure": "a calculated one from the Open Quantum Materials Database"}, "ground_state": {"method": "r²SCAN", "program": "our DFT code", "energy_above_hull_meV_per_atom": 7, "magnetic_order": "none"}, "notes_on_the_results": {"notes": ["The remaining notes are on the crystal's structure and ground state.", "The ground state's band edges weren't searched for again with spin–orbit coupling, so its gap with that may be too wide."]}, "run_times": {"this_property": ["Our DFT code, r²SCAN single point with Bader charges (24 atoms, 75 k-points): 25 s on 16 vCPUs (AMD EPYC)."]}}